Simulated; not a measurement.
{"property": "adsorption energy", "adsorbate": "MoO2Cl2", "adsorbate_name": "dichlorodioxomolybdenum", "adsorbate_formula": "Cl2MoO2", "surface": "bare β-Ga₂O₃(010)", "series": ["Adsorption of compounds of Mo on bare β-Ga₂O₃(010), changing the ligands", "Adsorption of MoO2Cl2 on bare oxides, changing the oxide", "Adsorption of MoO2Cl2 on β-Ga₂O₃(010), changing how the surface is ended"], "definition": "The energy of the slab with one adsorbate, less those of the relaxed clean slab and the free adsorbate, so that a negative one means binding. It has no zero-point, thermal or spin–orbit term.", "method": "Plane-wave PAW DFT, with a dipole correction and Gaussian smearing of 0.01 eV, extrapolated to none. r²SCAN+rVV10 relaxed the slabs at a cutoff of 570 eV with the Γ point. rev-vdW-DF2, RPBE-D3, HSE06-D3 and ωB97M-V are self-consistent single points on those structures, at 510 eV (570 for ωB97M-V). D3 is the dftd3 library's, with zero damping for RPBE and Becke–Johnson damping for HSE06. The free adsorbate is in a box, at Γ. The DFT code's cutoffs are the middle of a smooth edge, and its single points have its search for lower electronic states. The slab's runs have no spin, and that with the adsorbate was tested for a magnetic state.", "slab": "The slab was cut from the bulk crystal, with 6 planes, of which the lowest 2 are held. Its back is bare and relaxed. Its cell has 48 Ga and 72 O, and one adsorbate on one side, which is 0.73 per nm².", "search": "The learned potential PET-MAD with D3 and another learned potential proposed poses from 208 starts and 48 further moves. DFT took a few steps in 13 trials, and went on to relax 5. The search was for the whole molecule, and didn't look for its reactions, whose products may lie much lower. Starts were put in contact, so a barrier may lie between the gas and a structure here.", "known_errors": "Against 25 measured energies of small molecules on bare MgO, TiO₂ and ZnO, r²SCAN+rVV10 passed our check. It missed them by 0.12 eV on average (20% of their mean), always binding too strongly, and changes between like cases by 0.08 eV (23%). The other methods' errors in the energies were 9% in rev-vdW-DF2, 17% in RPBE-D3, 24% in HSE06-D3 and 19% in ωB97M-V. None of those adsorbates had Cl or Mo, so this case counts as unchecked. In 76 adsorptions of molecules on silicon and, less often, its oxide and nitride, mostly weak ones, the mean differences from our values corrected to CCSD(T) were 8% (0.05 eV) for r²SCAN+rVV10, 10% for rev-vdW-DF2, 12% for ωB97M-V, 15% for RPBE-D3 and 17% for HSE06-D3. In 70 random cases, two searches that were at least as thorough as this one differed by over 0.05 eV in five (by up to 1.2 eV, or about 50%), and in a sixth only one of them found a minimum with the molecule whole. So a lower structure is missed in a few per cent or more. In 25 cases, 1.3 to 2 times the area moved the energy by 0.02 eV on average (1%), and 0.19 at most. In 27 cases on nine crystalline faces, a slab half as thick again moved it by 0.01 eV on average (1%) and 0.08 at most, but on rutile TiO₂(110) the thickness moved it by up to 0.3 eV (12%).", "notes": ["The energies here count from a higher, metastable form."], "adsorption_energy_eV": {"r²SCAN+rVV10": -3.33, "rev-vdW-DF2": -2.76, "RPBE-D3": -2.39, "HSE06-D3": -3.26, "ωB97M-V": -3.24}, "agreement": "The 5 functionals agree on the sign. They span 0.94 eV, or 28% of r²SCAN+rVV10's value.", "lower_product_from_another_start": {"about": "So in r²SCAN+rVV10 the whole adsorbate is at best metastable. The barrier to this wasn't calculated and may be high, and other products may lie lower.", "binding": "It is split into ClMoO2 (bonded to the surface's Ga and O) and Cl (bonded to the surface's Ga). Within the adsorbate 1 Mo–Cl bond opened. Within the slab 2 Ga–O bonds opened and 1 Ga–O bond formed.", "energy_from_the_same_zero_eV": {"r²SCAN+rVV10": -4.3, "rev-vdW-DF2": -3.69, "RPBE-D3": -3.55, "HSE06-D3": -4.46, "ωB97M-V": -4.24}}, "log10_of_the_desorption_rate_per_s": {"about": "Only an estimate, which takes the binding energy for the barrier. Its prefactor of 1e16 per second is assumed, and could be off by two or three powers of ten. Each 0.1 eV of error in the energy is about another, and r²SCAN+rVV10 mostly binds too strongly, so the true rate is probably higher, and may lie outside the range. A reaction may come first.", "150 °C": {"r²SCAN+rVV10": -24, "range_over_the_functionals": [-24, -12]}, "300 °C": {"r²SCAN+rVV10": -13, "range_over_the_functionals": [-13, -5]}}, "in_r²SCAN+rVV10": {"geometry": {"about": "A bond here is a distance within 0.4 Å of the sum of two covalent radii, or 0.3 Å with H.", "binding": "Its Mo is bonded to 2 O of the surface; 1 of its O is bonded to 1 Ga of the surface; 2 of its Cl are each bonded to 1 Ga of the surface. Within the slab 1 Ga–O bond formed.", "bonds_to_the_surface": {"adsorbate Mo (which had bonds to 2 Cl and 2 O) to surface O (which had bonds to 2 Ga)": {"ang": [1.88], "bond_index_ICOBI": [0.86]}, "adsorbate Mo (which had bonds to 2 Cl and 2 O) to surface O (which had bonds to 3 Ga)": {"ang": [2.17], "bond_index_ICOBI": [0.32]}, "adsorbate O (which had bonds to 1 Mo) to surface Ga (which had bonds to 3 O)": {"ang": [1.89], "bond_index_ICOBI": [0.51]}, "adsorbate Cl (which had bonds to 1 Mo) to surface Ga (which had bonds to 3 O)": {"ang": [2.28], "bond_index_ICOBI": [0.65]}, "adsorbate Cl (which had bonds to 1 Mo) to surface Ga (which had bonds to 4 O)": {"ang": [2.29], "bond_index_ICOBI": [0.63]}}, "height_of_its_lowest_O_over_the_outermost_O_ang": 1.36, "its_most_changed_bonds_free_and_adsorbed_ang": {"Mo–Cl": [[2.249, 2.612], [2.249, 2.559]], "Mo–O": [[1.675, 1.757], [1.675, 1.671]]}, "largest_move_in_the_slab_but_for_H_ang": {"Ga": 0.47}, "shortest_distance_to_its_periodic_images_ang": 8.59}, "parts_of_the_energy_eV": {"straining_the_slab": 2.95, "straining_the_adsorbate": 3.88, "joining_the_two_in_those_shapes": -10.16}, "rVV10's_term_within_the_whole_eV": -0.52, "bader_charges_e": {"net_on_the_adsorbate's_atoms": -0.12, "at_its_closest_bonds_before_and_after": {"surface O (which had bonds to 2 Ga)": [-1.24, -1.18], "adsorbate Mo (which had bonds to 2 Cl and 2 O)": [2.46, 2.67], "surface O (which had bonds to 3 Ga)": [-1.25, -1.31], "adsorbate O (which had bonds to 1 Mo)": [-0.75, -0.98]}}, "dipole_of_the_free_adsorbate_debye": 1.22, "shift_of_the_vacuum_level_on_adsorption_eV": 0.44, "vibrations": {"about": "Harmonic and unscaled. The slab is fixed but for atoms bonded to the adsorbate (unless 6.5 or more times as heavy as their partner), so some modes are partly the slab's. The zero-point change is with all of it fixed. The adsorbed list has only modes with over 12% of their kinetic energy on the adsorbate, so it may lack the Mo–O stretching against the surface, in which mostly the slab's lighter atom moves. Modes against the surface are rough, and those under 100 cm⁻¹ aren't listed.", "free_per_cm": [1036, 1007, 458, 440, 344, 240, 207, 177, 117], "adsorbed_per_cm": [1025, 891, 773, 502, 468, 409, 386, 356, 346, 320, 313, 303, 297, 284, 272, 240, 233, 224, 215, 194, 163, 159, 145, 130, 107], "change_of_zero_point_energy_on_adsorption_eV": 0.05}, "other_relaxed_structures": [{"binding": "Its Mo is bonded to 1 O of the surface; 1 of its Cl is bonded to 1 Ga of the surface; 2 of its O are each bonded to 1 Ga of the surface. Within the slab 2 Ga–O bonds opened and 2 Ga–O bonds formed.", "closest_bonds": ["adsorbate Mo (which had bonds to 2 Cl and 2 O) to surface O (which had bonds to 3 Ga), 1.76 Å", "adsorbate Cl (which had bonds to 1 Mo) to surface Ga (which had bonds to 4 O), 2.22 Å"], "energy_from_the_same_zero_eV": -3.21}, {"binding": "Its Mo is bonded to 2 O of the surface; 1 of its O is bonded to 1 Ga of the surface; 1 of its Cl is bonded to 1 Ga of the surface. Within the slab 2 Ga–O bonds opened and 1 Ga–O bond formed.", "closest_bonds": ["adsorbate Mo (which had bonds to 2 Cl and 2 O) to surface O (which had bonds to 3 Ga), 1.79 Å", "adsorbate O (which had bonds to 1 Mo) to surface Ga (which had bonds to 3 O), 1.85 Å"], "energy_from_the_same_zero_eV": -3.17}, {"binding": "Its Mo is bonded to 2 O of the surface; 1 of its Cl is bonded to 1 Ga of the surface; 1 of its O is bonded to 2 Ga of the surface. Within the slab 1 Ga–O bond opened.", "closest_bonds": ["adsorbate Mo (which had bonds to 2 Cl and 2 O) to surface O (which had bonds to 2 Ga), 2.01 Å", "adsorbate Mo (which had bonds to 2 Cl and 2 O) to surface O (which had bonds to 3 Ga), 2.05 Å"], "energy_from_the_same_zero_eV": -3.14}], "structure": {"about": "In Å, from the slab's nearest atom, with z along the outward normal.", "cell_ang": [[11.595, 0.0, 0.0], [-2.913, 11.854, 0.0], [0.0, 0.0, 29.0]], "adsorbate": ["Mo 1.24 -0.50 1.32", "O 0.53 -0.24 2.81", "O 1.10 -2.24 1.14", "Cl 3.64 -1.30 1.97", "Cl 2.24 1.81 1.77"], "nearest_atoms_of_the_slab": ["O 0.00 0.00 0.00", "Ga 1.20 -3.39 -0.37", "O 2.52 -0.01 -0.36", "Ga 4.17 -0.92 -0.21", "Ga 2.69 2.17 -0.45", "O -0.33 -4.24 -0.35", "O 1.29 -2.12 -1.77", "O 2.69 3.96 -0.26", "O 2.75 -4.35 -0.28", "Ga 1.30 -0.21 -1.86", "O 5.67 -0.02 -0.24", "Ga -1.67 -0.19 -0.77", "O 1.31 1.79 -1.78", "O 4.02 -2.02 -1.71", "O -0.21 3.95 -0.19", "O 5.40 -3.95 -0.18"]}}, "orbital_levels_from_the_vacuum_eV": {"about": "A thin slab's edges differ from a thick crystal's, and may be those of either face. An empty level within 1.2 eV of the vacuum is left out.", "r²SCAN+rVV10": {"clean_slab_over_the_whole_zone": {"highest_filled": -6.41, "lowest_empty": -4.49}, "free_adsorbate": {"highest_filled": -8.68, "lowest_empty": -4.51}, "with_the_adsorbate_on_the_mesh": {"highest_filled": -6.67, "lowest_empty": -5.41, "shares_of_those_on_the_adsorbate": [0.0, 0.83]}}, "HSE06": {"clean_slab_over_the_whole_zone": {"highest_filled": -7.19, "lowest_empty": -4.08}, "free_adsorbate": {"highest_filled": -9.54, "lowest_empty": -4.26}, "with_the_adsorbate_on_the_mesh": {"highest_filled": -7.46, "lowest_empty": -5.08, "shares_of_those_on_the_adsorbate": [0.0, 0.83]}}}, "runs_below": "They are those on the slab with its adsorbate, and any that ran out of memory. The references' had like inputs, and are left out with their warnings. The first steps were stopped after six on purpose, which the DFT code can call a failure.", "run_times": ["relaxations with a learned potential, and not DFT (125 atoms): 26 s on one shared H100.", "search for poses with the learned potential PET-MAD-S 1.6.0 and D3 (125 atoms): 1,083 s on 16 vCPUs (AMD EPYC).", "r²SCAN+rVV10 first steps from several poses in the DFT code, 4 runs (125 atoms): 141 to 331 s each on 8 vCPUs (AMD EPYC).", "r²SCAN+rVV10 relaxation, 4 runs (125 atoms): 82 to 112 s each on 8 vCPUs (AMD EPYC).", "r²SCAN+rVV10 forces at displaced structures, for vibrations, in the DFT code (125 atoms): 2,577 s on 8 vCPUs (AMD EPYC).", "r²SCAN+rVV10 single point, 5 runs (125 atoms): 235 to 437 s each on 8 vCPUs (AMD EPYC, Intel Xeon).", "rev-vdW-DF2 and RPBE single points, 2 runs (125 atoms): 52 to 73 s each on 8 vCPUs (AMD EPYC).", "HSE06 single point, 2 runs (125 atoms): 13 to 14 s each on one H200.", "ωB97M-V single point, 2 runs (125 atoms): 21 to 23 s each on one H200."]}